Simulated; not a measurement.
{"formula": "V(SO4)2", "space_group": "P1", "property": "surface energy and band edges", "of": {"face": "(0 0 1)", "terminations": ["O, with V at 1.09 Å beneath it as cut", "O, with 2 O at 0.23 Å, O at 0.78 Å and O at 0.98 Å beneath it as cut"]}, "method": {"name": "r²SCAN+U (U = 1 eV on V) on a slab", "program": "dft"}, "notes": ["The cut isn't flat, but goes round some atoms.", "The cut breaks 3.4 V–O (1.92 to 2.01 Å) and 1.7 S–O (1.52 Å) bonds per nm², for the two new faces together.", "The slab's two sides differ, so its energy and stress are their means, and any pair of numbers is in the order of the terminations.", "With a U, the d or f electrons at a face may have several states, and no other was sought.", "The slab is bare and stoichiometric. A learned potential (PET-OMat) chose its cut.", "The remaining notes are on the crystal's structure and ground state.", "r²SCAN+U can choose the wrong magnetic order, or give one to a crystal that really has none.", "A U can give moments to a compound with one d electron that really has none, as it does the metal SrVO₃, and VO₂, whose ions really pair.", "With a U, an order of the d orbitals can distort a crystal far more than it really does."], "caution": "Some of these results are doubtful; see the notes after them.", "values": {"mean_surface_energy_J_per_m2": null, "ionisation_energy_eV": null, "electron_affinity_eV": null}, "structure": {"cell": {"a": 8.161, "b": 8.216, "c": 8.699, "alpha": 117.21, "beta": 90.6, "gamma": 119.67}, "sites": [["V", "1a", 0, 0, 0], ["V", "1a", 0.1926, 0.4248, 0.6232], ["V", "1a", 0.4939, 0.9918, 0.4883], ["S", "1a", 0.1074, 0.4914, 0.3037], ["S", "1a", 0.3066, 0.2103, 0.8011], ["S", "1a", 0.3687, 0.1959, 0.3062], ["S", "1a", 0.5879, 0.9146, 0.8116], ["S", "1a", 0.8207, 0.9457, 0.3181], ["S", "1a", 0.8854, 0.5031, 0.818], ["O", "1a", 0.0828, 0.5624, 0.7806], ["O", "1a", 0.1383, 0.3233, 0.1671], ["O", "1a", 0.1564, 0.055, 0.8521], ["O", "1a", 0.1916, 0.0081, 0.1381], ["O", "1a", 0.1973, 0.2925, 0.7522], ["O", "1a", 0.2001, 0.5433, 0.4879], ["O", "1a", 0.2446, 0.7014, 0.3137], ["O", "1a", 0.2897, 0.2608, 0.4588], ["O", "1a", 0.322, 0.0609, 0.6314], ["O", "1a", 0.4491, 0.0789, 0.3386], ["O", "1a", 0.474, 0.6772, 0.7536], ["O", "1a", 0.4859, 0.3873, 0.9435], ["O", "1a", 0.5126, 0.37, 0.2885], ["O", "1a", 0.5255, 0.0385, 0.9382], ["O", "1a", 0.5589, 0.9151, 0.6351], ["O", "1a", 0.6109, 0.8628, 0.3151], ["O", "1a", 0.722, 0.3041, 0.6504], ["O", "1a", 0.8004, 0.0025, 0.8658], ["O", "1a", 0.8334, 0.9501, 0.1457], ["O", "1a", 0.8674, 0.6859, 0.8388], ["O", "1a", 0.8847, 0.484, 0.9718], ["O", "1a", 0.8868, 0.8229, 0.3344], ["O", "1a", 0.9074, 0.4221, 0.2791], ["O", "1a", 0.9323, 0.184, 0.469]], "relaxed_in": "r²SCAN+U (U = 1 eV on V)", "starting_structure": "a calculated one from the Materials Project", "slab": {"atoms": 99, "thickness_A": 22.1, "surface_cell": {"a": 8.16, "b": 8.22, "gamma": 119.7}}}, "ground_state": {"method": "r²SCAN+U", "program": "dft", "energy_above_hull_meV_per_atom": 18, "magnetic_order": "ferromagnetic", "kind_of_order_is_decided_in_this_method": false}, "notes_on_the_results": {"notes": ["As cut, the slab has an electric field inside, from a polar cut or from charge that passes between its sides, and it wasn't relaxed. Another termination of this face needn't have one. Such a field tilts a slab's levels, and makes its energy depend on its thickness. So its figures are unreliable, and none is given as a value.", "The remaining notes are on the crystal's structure and ground state.", "The crystal's relaxation began in space group R3 with 33 atoms in the primitive cell, and didn't keep that symmetry.", "The crystal lies 18 meV per atom above another structure of this formula, one from the Materials Project in space group Pbca.", "The magnetic order is undecided, since the lowest states are too close to rank with confidence.", "The gap depends on the order: in r²SCAN+U and on the same k-points, another state, with opposed spins and no net moment, has a gap that is 0.11 eV wider."], "on_the_method": {"known_error": "None applies, since it gives no value."}}, "run_times": {"this_property": ["The learned potential PET-OMat, first guess at the structure, which DFT may not use (33 atoms): 24 s on 4 vCPUs (AMD EPYC).", "The learned potential PET-OMat, screening and relaxations of candidate slabs, 6 runs: from 2.9 min (at most 96 atoms, 1 face) to 22 min (at most 200 atoms, 6 faces) on 16 vCPUs, summing to 42 min.", "r²SCAN+U single point, 28 runs (spin-polarised): from 48 s (33 atoms, 80 k-points) to 24 min (99 atoms, 49 k-points, cell with vacuum) on 16 vCPUs (AMD EPYC), summing to 3.6 h.", "r²SCAN+U relaxation in a fixed cell, 10 runs (spin-polarised): from 1.7 min (33 atoms, 80 k-points, 7 steps) to 16 min (66 atoms, 25 k-points, cell with vacuum, 5 steps) on 16 vCPUs (AMD EPYC), summing to 51 min.", "r²SCAN+U single point with band energies, 2 runs (33 atoms, bands at 1 k-point, spin-polarised): 22 s (3×3×3 k-mesh) and 31 s (48 k-points) on 16 vCPUs (AMD EPYC).", "HSE06 single point with band energies (33 atoms, 3×3×3 k-mesh, bands at 5 k-points, spin-polarised): 73 s on 32 vCPUs (AMD EPYC).", "Together these used 83 vCPU-hours.", "These runs were for 8 cuts of its faces together."]}}